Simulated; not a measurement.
{"formula": "LaCuF6", "space_group": "R-3", "property": "refractive index and optical absorption", "method": {"name": "r²SCAN by independent particles, moved to HSE06's gap, without excitons, local fields, phonons or spin–orbit coupling", "program": "dft", "known_error": "We have no test on magnets, and in our tests on 54 other crystals with direct gaps over 1.2 eV, it missed the refractive index measured below the gap by 3% on average."}, "notes": ["In a magnet one shift for all transitions is crude, and those within an ion's own shell, which colour many such crystals, are missing. r²SCAN misplaces the f levels of La, so the transitions from or to them are unreliable.", "The onsets share the error of HSE06's gap. In our tests on 44 magnetic insulators of 3d metals, HSE06 missed the measured gap, mostly an edge of absorption, by 0.7 eV on average, and was usually too wide.", "The remaining notes are on the crystal's structure and ground state.", "r²SCAN can choose the wrong magnetic order, or give one to a crystal that really has none."], "caution": "The crystal's structure or ground state is in some doubt; see the notes after the results.", "structure": {"cell": {"a": 5.213, "c": 14.712}, "sites": [["La", "3a", 0, 0, 0], ["Cu", "3b", 0, 0, 0.5], ["F", "18f", -0.021, 0.2811, 0.5752]], "relaxed_in": "r²SCAN", "starting_structure": "a calculated one from the Alexandria database"}, "values": {"refractive_index_at_long_wavelengths": 1.61, "electronic_permittivity": 2.58, "refractive_index_at_589_nm": 1.64, "refractive_index_at_589_nm_by_polarisation": {"across c": 1.63, "along c": 1.65}, "birefringence_at_long_wavelengths": 0.018, "birefringence_at_589_nm": 0.022, "abbe_number": 27, "onset_of_direct_absorption_at_1_per_μm_eV": 4.28, "onset_above_band_gap_eV": 0.01, "onset_of_direct_absorption_at_10_per_μm_eV": 4.35, "direct_absorption_at_589_nm_per_μm": 0, "efficiency_of_an_ideal_solar_cell_0.5_μm_thick_by_direct_absorption_percent": 0.0}, "ground_state": {"method": "r²SCAN", "program": "dft", "energy_above_hull_meV_per_atom": 79, "magnetic_order": "antiferromagnetic"}, "notes_on_the_results": {"notes": ["Every transition is moved up by 2.02 eV, which makes the least direct gap 4.28 eV, as in HSE06. That is also its band gap, to within 0.02 eV.", "The transition across r²SCAN's least direct gap is weak: its Kane energy 2|p|²/m is 0.02 eV, as a mean over polarisations (0.02 across c and 0.01 along c). The first transition at that point whose mean Kane energy is 1 eV or more lies 2.60 eV higher. But absorption is strong just above that gap, so the transition across the least direct gap doesn't describe the edge.", "Up to 11 eV, the mean ε₂, smoothed by 0.1 eV, has peaks of 0.94 at 4.4 eV, 2.7 at 5.2 eV, 5.8 at 6.9 eV and 0.83 at 10.6 eV.", "The remaining notes are on the crystal's structure and ground state.", "Without a U, the gap in r²SCAN of a compound with moments on an open d shell can be several times too narrow."]}, "run_times": {"this_property": ["HSE06 single point (16 atoms, 32 k-points, spin-polarised): 23 s on 16 vCPUs (AMD EPYC).", "r²SCAN single point with independent-particle optics (16 atoms, 196 k-points, 146 bands, k·p interpolation between the k-points, spin-polarised): 34 s on 16 vCPUs (AMD EPYC).", "r²SCAN single point with independent-particle optics (16 atoms, 196 k-points, 1 k-point for the optics, 48 empty bands, spin-polarised): 27 s on 16 vCPUs (AMD EPYC).", "Together these used 22 vCPU-minutes."]}}